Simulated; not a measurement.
{"formula": "Ag3Zn3Al", "space_group": "P6_3/m", "property": "orbital make-up of the electronic states", "method": {"name": "r²SCAN, with Löwdin's projections of the states", "program": "our DFT code", "known_error": "In our tests on 61 crystals, our DFT code and VASP agreed within 0.05 eV on a centre and 1 point on a share nine times in ten, but another choice of orbitals often changes a share by 10 to 60% of itself, and typically moves a centre by 0.1 eV, or by 0.3 for an early metal's d and 0.7 for a metal's p."}, "notes": ["Our DFT code projects the states on free atoms' orbitals, made orthogonal by Löwdin's method, and our own script averages over energy, so counts and shares are approximate.", "A shell's centre is the mean energy of the middle 80% of its filled states, over all its element's atoms, and its marks are the means around their 10% and 90% points. Its count includes its share of the bonds, so a formally empty shell has one too.", "In our tests against measurement (in arXiv:1505.05245 and arXiv:2007.11150), r²SCAN put the d states of Zn and Cd 1.6 to 3.2 eV too high.", "Energies are from the Fermi level, and states are counted down to −12 eV, or −17 for Zn 3d and Al 3p. A shell may have gaps between its marks, so its centre is a mean and needn't be a level. Weight in a distant band can pull a mark far out, and the centre too.", "Densities of states are of both spins, and are converged to about 5%, except beside narrow peaks and in dips. Those at the Fermi level are averaged over about 0.1 eV, so beside a steep edge they take in its tail."], "caution": "Some of these results are doubtful; see the notes after them.", "structure": {"cell": {"a": 7.486, "c": 4.477}, "sites": [["Ag", "6h", 0.4635, 0.0945, 0.25], ["Zn", "6h", 0.0476, 0.8156, 0.25], ["Al", "2c", "1/3", "2/3", 0.25]], "relaxed_in": "r²SCAN", "starting_structure": "a calculated one from the Alexandria database"}, "values": {"filled_shells": {"Ag 4d": {"electrons_per_atom": 9.8, "centre_eV": -5.56, "lower_mark_eV": -6.9, "upper_mark_eV": -4.3}, "Zn 3d": {"electrons_per_atom": 10.0, "centre_eV": -7.9, "lower_mark_eV": -8.4, "upper_mark_eV": -7.2}, "Al 3p": {"electrons_per_atom": 3.0, "centre_eV": -3.56, "lower_mark_eV": -7.4, "upper_mark_eV": -0.6}}, "states_at_the_fermi_level_per_eV_per_atom": 0.25, "mean_states_per_eV_per_atom_in_ranges_from_the_fermi_level": {"−1.5 to 0 eV": 0.28, "−0.3 to 0 eV": 0.26, "0 to 0.3 eV": 0.24, "0 to 1.5 eV": 0.19}, "shares_at_the_fermi_level_percent": {"Al 3p": 30, "Ag 4d": 9, "Zn 3d": 1, "the rest": 60}, "states_at_the_fermi_level_per_eV_per_atom_of_its_element": {"Ag 4d": 0.052, "Zn 3d": 0.006, "Al 3p": 0.53}}, "ground_state": {"method": "r²SCAN", "program": "our DFT code", "energy_above_hull_meV_per_atom": 14, "magnetic_order": "none"}, "notes_on_the_results": {"notes": ["Within 1.5 eV of the Fermi level the density of states, per eV and atom and averaged over about 0.1 eV, is highest (0.31) at −1.35 eV. Within 1.5 eV of the Fermi level it is lowest (0.12) at +1.30 eV.", "The rest of the states lies in shells that aren't named, such as most elements' outer s, or in no orbital, as between the atoms. At the Fermi level it is so large that the named shells are a poor description. Most metals' empty p shells aren't projected on, so their neighbours' counts and shares take in part of that weight."]}, "run_times": {"this_property": ["Our DFT code, r²SCAN single point with density of states (14 atoms, 288 k-points, 1,500-point k-mesh for the density of states): 19 s on 16 vCPUs (AMD EPYC)."]}}